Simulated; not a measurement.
{"title": "K dissolved in TiB₂", "series": ["Guests in TiB₂, on the Ti site", "K in conducting borides, oxides and phosphides, on a metal's site"], "method": "Plane-wave PAW DFT in our DFT code, in a neutral periodic cell of the ideal crystal, of fixed size, at 0 K, with no zero-point energy or spin–orbit coupling. The learned potential PET-OMat-S 1.0 proposed starting structures, and gives none of the values. r²SCAN relaxed them with quicker settings: a 2×2×2 k-mesh, a smearing of 0.2 eV, coarser grids, larger cores for a host's late metals, and plane waves that fade out around 390 eV. r²SCAN's energies are single points at those structures, on a 6×6×5 mesh (interpolated from a coarser one) with that cutoff at 390 eV and a search for lower electronic and magnetic states, and are extrapolated from a smearing of 0.1 eV to none. PBEsol, RPBE and optB86b-vdW gave single points on the coarse mesh, with spin only where r²SCAN has moments and with those structures stretched to each one's own lattice, and take r²SCAN's correction for the mesh.", "definitions": "A solution energy is that of putting one guest atom in the crystal, and is positive where that costs energy. The guest comes from body-centred cubic K. A removed host atom goes to a reservoir at either of two limits. Each is where the host meets that pure element (hexagonal close-packed Ti; α-rhombohedral B) or, if that comes first, where the other element's vacancies cost nothing. Each method has its own limits, which are named as in r²SCAN. These are outer bounds, which ignore antisites, the host's other compounds and any that the guest would form. A relaxation volume is by how much the defect would swell the crystal at a fixed shape (which the bulk modulus also assumes), from the cell's pressure. The strain energy is roughly what that swelling would take off the solution energy, and hasn't been taken off. A route's highest saddle includes the making of any vacancy, and so is its activation energy in equilibrium, along its easiest direction. Routes and sites that aren't listed aren't compared, and may be lower.", "known_errors": "These solution energies haven't been checked against measurements. In compounds, activation energies were on average 51% off the measured ones, and 9 of 10 were too high. That misses our mark for the values. In tests, a final mesh 1.6 times as dense moved 9 solution energies by 0.03 eV on average (0.9% of their size, and 0.06 eV at most). Cells of twice the size moved 15 solution energies by 0.05 eV on average (1.4% of their size, and 0.19 eV at most). VASP in our DFT code's place moved 9 solution energies by 0.01 eV on average (0.3% of their size, and 0.03 eV at most).", "doubts": ["Some of these results are doubtful; see the notes after them."], "host": {"name": "TiB₂", "structure": "AlB₂ type", "space_group": "P6/mmm (191)", "r²SCAN lattice constants, Å": [3.025, 3.025, 3.222], "r²SCAN bulk modulus, GPa": 263, "supercell": "192 sites, at least 12.1 Å from their images", "formation energy, eV per atom": {"r²SCAN": -1.12, "PBEsol": -1.13, "RPBE": -1.04, "optB86b-vdW": -1.1}, "r²SCAN mean Bader charges, e": {"Ti": 1.54, "B": -0.77}, "r²SCAN chemical potentials, in eV from the pure elements'": {"Ti-rich": {"Ti": 0.0, "B": -1.68}, "B-rich": {"Ti": -3.36, "B": 0.0}}}, "sites": {"on the Ti site": {"solution energy, eV": {"against pure Ti": {"r²SCAN": 9.57, "PBEsol": 9.53, "RPBE": 9.47, "optB86b-vdW": 9.13}, "Ti-rich": {"r²SCAN": 9.57, "PBEsol": 9.53, "RPBE": 9.47, "optB86b-vdW": 9.13}, "B-rich": {"r²SCAN": 6.21, "PBEsol": 6.14, "RPBE": 6.37, "optB86b-vdW": 5.84}}, "agreement": "r²SCAN, PBEsol, RPBE and optB86b-vdW put its value against pure Ti from 9.13 to 9.57 eV, a spread of 5% of r²SCAN's value.", "in r²SCAN": {"guest's nearest atoms' distances, Å": {"B": [2.46, 2.46, 2.46, 2.46, 2.46, 2.46, 2.46, 2.46, 2.46, 2.46, 2.46, 2.46], "Ti": [3.03, 3.03, 3.03, 3.03, 3.03, 3.04]}, "guest's Bader charge, e": 0.46, "guest's Bader volume, Å³": 10.7, "guest's moment, μB": 0.0, "relaxation volume, Å³": 11.2, "those distances in the perfect crystal, Å": {"B": [2.38, 2.38, 2.38, 2.38, 2.38, 2.38, 2.38, 2.38, 2.38, 2.38, 2.38, 2.38], "Ti": [3.02, 3.02, 3.02, 3.02, 3.02, 3.02]}, "guest's distance from the site, Å": 0.0, "largest move of a host atom, Å": 0.1, "strain energy of the fixed cell, eV": 0.06, "atoms around the guest (x y z from it, Å)": "B 0.00 1.78 1.70; B 0.00 -1.78 1.70; B 0.00 1.78 -1.70; B -1.54 0.89 1.70; B 0.00 -1.78 -1.70; B -1.54 -0.89 1.70; B -1.54 0.89 -1.70; B -1.54 -0.89 -1.70; B 1.54 0.89 1.70; B 1.54 -0.89 1.70; B 1.54 0.89 -1.70; B 1.54 -0.89 -1.70; Ti 1.52 2.63 0.00; Ti -1.52 2.63 0.00; Ti -3.03 0.00 0.00; Ti -1.52 -2.63 0.00; Ti 1.52 -2.63 0.00; Ti 3.04 0.00 0.00; Ti 0.00 0.00 3.26; Ti 0.00 0.00 -3.27"}}}, "compared": {"Ti-rich": {"each route's highest saddle over the guest on its lowest site, eV": {"by Ti vacancies": {"r²SCAN": 10.56, "PBEsol": 11.02, "RPBE": 10.07, "optB86b-vdW": 10.54}}}, "B-rich": {"each route's highest saddle over the guest on its lowest site, eV": {"by Ti vacancies": {"r²SCAN": 7.19, "PBEsol": 7.63, "RPBE": 6.96, "optB86b-vdW": 7.25}}}}, "notes_on_the_results": {"doubts": ["In r²SCAN the guest and a vacancy on the Ti sites still repel by 0.45 eV when 5.24 Å apart. If that comes from the cell's size, that site's solution, binding and activation energies are off by up to as much.", "The route by Ti vacancies has doubts, which its own record lists."]}, "run_times": ["r²SCAN relaxation of the perfect supercell, in our DFT code (192 atoms): 76 s on 16 vCPUs (AMD EPYC).", "r²SCAN single points at the full cutoff, on the fine mesh with a search for lower electronic states, and on the coarse mesh, in our DFT code (192 atoms): 831 s on 16 vCPUs (Intel Xeon).", "single points in PBEsol, RPBE, optB86b-vdW, in our DFT code (192 atoms): 170 s on 8 vCPUs (AMD EPYC).", "relaxations of a reference crystal or molecule in each functional, in our DFT code, 8 runs (2 to 36 atoms): 6 to 49 s each on 8 vCPUs (AMD EPYC).", "a search for single sites' forms with the learned potential PET-OMat-S 1.0, which only proposes structures (192 atoms): 93 s on 4 vCPUs (AMD EPYC).", "r²SCAN relaxations of one site, in our DFT code (192 atoms): 119 s on 8 vCPUs (AMD EPYC 9755).", "r²SCAN single points at the full cutoff, on the fine mesh with a search for lower electronic states, and on the coarse mesh, in our DFT code (192 atoms): 30 s on one H100.", "single points in PBEsol, RPBE, optB86b-vdW, in our DFT code (192 atoms): 10 s on one H100."]}